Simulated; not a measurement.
{"formula": "Sr2TiO3F2", "space_group": "P4/nmm", "property": "point defect", "of": {"defect": "Al on Ti's site"}, "method": {"name": "r²SCAN supercell at one k-point, searched from several starting structures in PBEsol, relaxed in VASP, given its energies by single points in our DFT code, corrected for its size, and set against HSE06's band edges", "program": "VASP 6.6.1 for the supercells' structures, with our DFT code for their energies, our DFT code for the band edges and the permittivity, and pydefect 0.10.1 for the correction", "known_error": "Twenty-four acceptors' levels were 0.26 eV from measured ones on average, and mostly too deep, and localised holes were up to 0.8 eV too deep; formation energies were 0.5 eV off for Schottky and Frenkel pairs, nearly all in halides, and a like calculation of neutral oxygen vacancies was 0.8 eV off. All those tests but the oxygen vacancies' had VASP's energies for the supercells, and not our DFT code's. The cells weren't relaxed again in our DFT code, which would usually change the energies only slightly. A capture's relaxation and emission peak are more sensitive to that."}, "notes": ["Charges from +1 to −1 were calculated, in a supercell of 128 atoms whose images lie 10.7 Å apart. There, at one mean-value k-point, away from Γ, VASP relaxed eight defect structures with PBEsol, and then, with r²SCAN, the best at each charge that the defect held. A relaxation stops, often at its first step in the second functional, once it is predicted to gain under 4 meV more in the first or 8 meV in the second, and that gain is counted. One that runs out of steps may have up to 50 meV left. The size correction (after Kumagai and Oba) uses a static permittivity of 10 to 22 by axis.", "Only the nearest neighbours are listed, so longer bonds may be left out. In such a compound of Ti, HSE06's gap may be too wide as well as too narrow, and the levels' depths err with it. The edges' error also passes into the formation energies of charged states, and of those with a shallow or localised carrier.", "The remaining notes are on the crystal's structure and ground state.", "The gap in r²SCAN is typically 20 to 30% too narrow, by our tests."], "caution": "Some of these results are doubtful; see the notes after them.", "structure": {"origin_choice": 2, "cell": {"a": 3.778, "c": 15.694}, "sites": [["Sr", "2c", 0.25, 0.25, 0.0967], ["Sr", "2c", 0.25, 0.25, 0.3966], ["Ti", "2c", 0.25, 0.25, 0.7372], ["O", "2c", 0.25, 0.25, 0.8484], ["O", "4f", 0.75, 0.25, 0.2948], ["F", "2a", 0.75, 0.25, 0], ["F", "2c", 0.25, 0.25, 0.5566]], "relaxed_in": "r²SCAN", "starting_structure": "a calculated one from the Materials Cloud three-dimensional crystals database, as copied in the data set Massive Atomic Diversity"}, "values": {"host_band_gap_eV": 3.96, "stable_charges": [0, -1], "further_charges_may_be_stable": true, "transition_levels": [{"charges": "0/-1", "above_valence_band_eV": 0.99, "below_conduction_band_eV": 2.97, "kind": "hole localised at the defect"}], "formation_energy_with_fermi_level_at_valence_band_top_eV": {"0": 1.25, "-1": 2.24}, "formation_energy_with_fermi_level_in_mid_gap_eV": 0.26, "growth_for_these_energies": {"favours_the_defect": "most", "chemical_potentials_from_elements_at_0_K_eV": {"Al": -6.93, "Ti": -8.85}, "in_equilibrium_with": ["the phases into which the crystal would decompose, in its place", "O₂ gas at 1000 K and 1 bar", "solid SrF₂ from the Materials Project", "solid SrTiO₃ from the Materials Project", "solid Sr₄Ti₃O₁₀ from the Materials Project", "solid Sr₂Al₃O₆F (structure by analogy)"]}, "unpaired_electrons": {"0": 1, "-1": 0}, "capture_of_a_carrier": {"charge_before": 0, "captures": "electron", "zero_phonon_line_eV": 2.97, "relaxation_energy_eV": 1.28, "mean_phonon_energy_meV": 53, "huang_rhys_factor": 24.0, "classical_barrier_to_nonradiative_capture_eV": 0.56, "emission_peak_if_radiative_eV": 1.69, "emission_width_at_300_K_eV": 0.7}}, "ground_state": {"method": "r²SCAN", "program": "our DFT code", "energy_above_hull_meV_per_atom": 75, "magnetic_order": "none"}, "notes_on_the_results": {"notes": ["Aligned by the mean electrostatic potential, HSE06's valence-band top lies 0.73 eV below r²SCAN's, and its conduction-band bottom 0.52 eV above r²SCAN's, whose gap is 2.70 eV with the supercell's settings. Unless it is said below, a deep level stays put while those edges move, so its depth changes by that edge's shift.", "The formation energies and levels are from single points in our DFT code with r²SCAN, at the same k-point, on the structures that VASP relaxed: the perfect cell's and the defect's at charges of +1, 0 and −1, and also as the trapped hole distorts it. The elements' energies are our DFT code's too, as the chemical potentials are. The structures, the spins, the orbitals that decide which states count and the relaxation that follows a capture are VASP's. So are r²SCAN's own gap and band edges above, and the energy by which the perfect crystal traps a carrier, which therefore compares only roughly with the energies here.", "At the level (0/−1) the hole is localised on a single O (one with 1 Al and 4 Sr neighbours). Its energy is taken from the orbital that it empties, in the distorted cell with that orbital filled, since r²SCAN would spread it out, and moves with the valence-band top from r²SCAN to HSE06. It isn't known whether the defect can turn positive, since no starting structure put a second hole into the first one's distortion.", "At a charge of −1, it has 5 O at 1.75 to 1.92 Å, where Ti had 5 O at 1.75 to 1.95 Å. At a charge of 0 the defect has the localised hole. 85% of its orbital is on one O. The O's bond to Al, of 1.75 Å, lengthens by 0.07 Å, and its 4 bonds to Sr, of 2.69 Å, lengthen by 0.17 Å.", "These energies put the crystal 75 meV per atom above its competing phases of other formulas, so it is taken as level with them, which narrows the chemical potentials' range or fixes them.", "At a charge of 0 the defect can capture an electron from the conduction-band bottom, which frees 2.97 eV. The atoms then move, by 3.4 amu^½ Å in mass-weighted distance, and give 1.28 eV to phonons, so the emission peaks at 1.69 eV. Of that relaxation, 0.37 eV is the correction for the cell's size, mostly for the ions' polarisation beyond it. The motion and its forces are only those within the cell. By the forces that set off that motion, the phonons' mean energy is 53 meV, and so the Huang–Rhys factor is 24. That makes the band 0.62 eV wide at half its height in the cold, and 0.70 eV at 300 K. The two states' parabolas cross 0.56 eV up, which is the classical barrier to capture without light. Any error in HSE06's gap passes into these energies. Stiff modes rule the phonons' mean energy, so the Huang–Rhys factor is a lower bound. In our tests in GaN, this method's emission peaks were 0.15 to 0.9 eV too low.", "By this method a hole also traps itself in the perfect crystal, by 0.42 eV, so no more than the rest of its depth binds it to the defect.", "F₂ and O₂ are taken as no richer than at 1000 K and 1 bar, and all else is at 0 K. With the Fermi level less than 1.72 eV below the conduction-band bottom its energy is below zero, so it would form until it had pushed the Fermi level back. No growth is in equilibrium with so unstable a crystal. Its own atoms' chemical potentials are on average 0.07 eV higher than those that are used, and one element's may be many times that, which would shift the formation energies, but not the levels."]}, "run_times": {"this_property": ["Our DFT code, r²SCAN single point (16 atoms, 36 k-points): 7 s on 4 vCPUs (AMD EPYC).", "Our DFT code, HSE06 single point with band energies (16 atoms, 36 k-points, bands at 2 k-points): 45 s on 16 vCPUs (AMD EPYC).", "Our DFT code, r²SCAN single point with band energies (16 atoms, 98 k-points, bands at 4 k-points): 12 s on 4 vCPUs (AMD EPYC).", "Our DFT code, r²SCAN DFPT Γ-point phonons, permittivity and Born charges with their ground state (16 atoms, 36 k-points, further k-points of its own for the field's response): 26 s on 16 vCPUs (AMD EPYC).", "pydefect, finite-size charge corrections, 17 runs: 2 to 7 s each on 4 vCPUs, summing to 65 s.", "Our DFT code, r²SCAN single point, 5 runs (128 atoms, 1 k-point): from 2.7 min (charged cell) to 5.6 min (spin-polarised) on 4 vCPUs (Intel Xeon), summing to 17 min.", "Our DFT code, r²SCAN single point with band energies (16 atoms, 98 k-points, bands at 18 k-points): 12 s on 4 vCPUs (Intel Xeon).", "Its runs, timed or not, include those on the perfect crystal, and any on an element, but not those behind its hull of competing phases."]}}